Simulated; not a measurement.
{"series": "A film of a polar (Pca2₁) fluorite-type crystal (001), 6 cation planes thick, at the polar bulk's lattice, between W(110) electrodes", "what_changes": "the film", "about": "These values are gathered from the members' own records, and the series may have further members that aren't given here. A pair of members is compared in the methods that have both. The methods disagree on it if two put it in opposite orders, each by more than any stated margin, and it's otherwise too close to tell if one is within that margin. Signs are counted likewise. A percentage is null where the mean size is within the margin. Agreement between methods doesn't show that they're right.", "quantities": [{"quantity": "the upward polarisation in the film's middle, as a share of the bulk's at the same strain, after relaxing from the upward state", "methods_and_checks": ["Each is a shorted, periodic stack at 0 K, relaxed in r²SCAN+rVV10 in VASP from one domain, with interfaces that the learned potential PET-MAD proposed. The other methods are single points on that structure. The electrodes are strained onto the film, by amounts and in cells that can differ between members. An alloy is one ordered arrangement. A stack with an electrode of pure Fe, Co or Ni has collinear spin, and any other has no spin, even if it's magnetic. The barriers' changes on switching also miss our mark. Eight are a mean of 0.7 eV (130%) from measured ones, which is worse than guessing no change. SrRuO₃'s screening length on BaTiO₃ is 2.1 and 3.4 times two measured ones. An electrode twice as thick moved two stacks' changes by 0.05 eV (14 and 10%). Faces of nearly the same energy can have very different barriers, and the search can miss a lower one. Between HfO₂, Hf₀.₅Zr₀.₅O₂ and ZrO₂ on one electrode, beyond the usual shift between those films, 30% of the barriers differed by over 0.25 eV (14% of their mean), and the worst by 2.5 eV, which can reverse the change on switching. So such a difference may come from the face that was found, and not from the film or electrode."], "members": [{"member": "HfO₂", "note": "Its cell has 79 Å², with an electrode strained by up to 2%. It has doubts on its thinness.", "r²SCAN+rVV10": 1.07}, {"member": "Hf₀.₅Zr₀.₅O₂", "note": "Its cell has 79 Å², with an electrode strained by up to 2%. It has doubts on its thinness.", "r²SCAN+rVV10": 1.08}, {"member": "ZrO₂", "note": "Its cell has 80 Å², with an electrode strained by up to 3%. It has doubts on its thinness.", "r²SCAN+rVV10": 1.05}]}]}